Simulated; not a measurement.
{"formula": "CaLaB12", "space_group": "P4/mmm", "property": "plasma frequency and Fermi velocity", "method": {"name": "r²SCAN", "program": "The DFT code and BoltzTraP2 26.3.1", "known_error": "In our tests on 28 metals, its plasma frequencies missed the measured ones by 13% in the median and were mostly too high, most of all in the magnets Fe and FeSn, at 1.7 and 2.6 times the measured."}, "notes": ["BoltzTraP2 interpolated the bands from 147 irreducible k-points. The sums over the Fermi surface are at 300 K, without spin–orbit coupling. The plasma frequency is Drude's, unscreened. All electrons are taken to have one mean free path λ, which isn't calculated. Correlations that make electrons heavier are left out."], "values": {"plasma_frequency_eV": 4.02, "rms_fermi_velocity_1e5_m_per_s": 8.89, "resistivity_times_mean_free_path_1e-16_ohm_m2": 27.4, "lowest_plasma_frequency_eV": 3.72, "highest_plasma_frequency_eV": 4.15, "resistivity_times_mean_free_path_along_best_axis_1e-16_ohm_m2": 25.6, "resistivity_times_mean_free_path_along_worst_axis_1e-16_ohm_m2": 32.1}, "structure": {"cell": {"a": 4.143, "c": 8.29}, "sites": [["Ca", "1a", 0, 0, 0], ["La", "1b", 0, 0, 0.5], ["B", "2h", 0.5, 0.5, 0.1], ["B", "2h", 0.5, 0.5, 0.3991], ["B", "8t", 0.2008, 0.5, 0.2488]], "relaxed_in": "r²SCAN", "starting_structure": "a calculated one, made by putting other elements into a structure from the Materials Project or the Crystallography Open Database and relaxing it with the learned potential PET-OMat"}, "ground_state": {"method": "r²SCAN", "program": "dft", "energy_above_hull_meV_per_atom": 1, "magnetic_order": "none"}, "notes_on_the_results": {"notes": ["The plasma frequency is 4.15 eV in the ab plane and 3.72 along c, with a root mean square of 4.02. On their own k-mesh, these sums have 0.079 states per eV and atom at the Fermi level.", "The resistivity times λ is 25.6 × 10⁻¹⁶ Ω m² in the ab plane and 32.1 along c, with a harmonic mean of 27.4."]}, "run_times": {"this_property": ["r²SCAN single point with band energies (14 atoms, 294 k-points, bands at 65 k-points): 20 s on 4 vCPUs (AMD EPYC).", "r²SCAN single point with band energies, 2 runs (14 atoms, 294 k-points): 8 s (bands at 147 k-points) and 11 s (bands at 320 k-points) on 16 vCPUs (AMD EPYC).", "BoltzTraP2, band interpolation and Boltzmann transport, 2 runs (14 atoms, 2 bands): 5 s (65 irreducible k-points) and 5 s (147 irreducible k-points) on 4 vCPUs (AMD EPYC).", "Together these used 7.1 vCPU-minutes."]}}